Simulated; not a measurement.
{"formula": "AgSeO4", "space_group": "C2/c", "property": "electric field gradients and quadrupole couplings", "method": {"name": "r²SCAN", "program": "dft", "known_error": "In our tests on 74 crystals, none a known magnet or with a U, 83 quadrupole couplings lay typically 10% from the measured ones, but small ones can be far off, and in four salts with nearly degenerate d orbitals Fe's Mössbauer splittings were mostly 1.6 to 3 times too large."}, "notes": ["The gradients are for atoms at rest. Vzz is the tensor's principal value of largest size. A coupling is the size of eQVzz/h, for the isotope's tabulated quadrupole moment Q (Stone, IAEA, INDC(NDS)-0833, 2021). A site's number counts its element's sites in the structure's order.", "The gradients are those of the magnetic state, whose order, uneven filling of the orbitals or slight distortion can give a site a gradient or an asymmetry that the structure's symmetry forbids. Where it makes a site's atoms differ, the largest is given. An NQR line leaves out the hyperfine field of that order, which would split it.", "The remaining notes are on the crystal's structure and ground state.", "r²SCAN can choose the wrong magnetic order, or give one to a crystal that really has none."], "caution": "The crystal's structure or ground state is in some doubt; see the notes after the results.", "values": {"sites": {"Ag": {"Vzz_1e21_V_per_m2": -3.09, "asymmetry": 0.71}, "Se": {"Vzz_1e21_V_per_m2": -0.85, "asymmetry": 0.05}, "O1": {"Vzz_1e21_V_per_m2": 16.7, "asymmetry": 0.53, "Vzz_axis": "towards a neighbouring Se", "isotope": "17O", "quadrupole_coupling_size_MHz": 10.3, "highest_NQR_line_MHz": 2.95}, "O2": {"Vzz_1e21_V_per_m2": 16.8, "asymmetry": 0.48, "Vzz_axis": "towards a neighbouring Se", "isotope": "17O", "quadrupole_coupling_size_MHz": 10.4, "highest_NQR_line_MHz": 2.99}}}, "structure": {"cell": {"a": 8.368, "b": 5.424, "c": 8.228, "beta": 95.35}, "sites": [["Ag", "4c", 0.25, 0.25, 0], ["Se", "4e", 0, 0.0831, 0.25], ["O", "8f", 0.0139, 0.2545, 0.0853], ["O", "8f", 0.1657, 0.0849, 0.7722]], "relaxed_in": "r²SCAN", "starting_structure": "a calculated one, made by putting other elements into a structure from the Materials Project or the Crystallography Open Database and relaxing it with the learned potential PET-OMat"}, "ground_state": {"method": "r²SCAN", "program": "dft", "energy_above_hull_meV_per_atom": 19, "magnetic_order": "ferromagnetic"}, "notes_on_the_results": {"notes": ["By Löwdin's projections, O1's p orbital along the axis of Vzz holds 1.37 electrons, and the two across it 1.78 each on average; O2's p orbital along the axis of Vzz holds 1.37 electrons, and the two across it 1.79 each on average. These counts move charge from anions to cations, so they compare only between sites with like neighbours, and to about 0.03 electron. In our tests such counts followed large changes of a gradient, but not always those of about 10%.", "The remaining notes are on the crystal's structure and ground state.", "The crystal's relaxation moved far from the starting structure.", "Without a U, the gap in r²SCAN of a compound with moments on an open d shell can be several times too narrow."]}, "run_times": {"this_property": ["r²SCAN single point with electric field gradients (12 atoms, 240 k-points, spin-polarised): 21 s on 16 vCPUs (AMD EPYC).", "r²SCAN single point (12 atoms, 240 k-points, spin-polarised): 20 s on 16 vCPUs (AMD EPYC).", "Together these used 11 vCPU-minutes."]}}